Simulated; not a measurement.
{"formula": "MnP2O8", "space_group": "C2/c", "property": "magnetic ground state among collinear orders", "method": {"name": "r²SCAN+U (U = 1.7 eV on Mn)", "program": "dft", "known_error": "On oxides and halides with a U in our tests, it told rightly whether a magnet has a net moment or is an antiferromagnet in 158 of 184, missed measured ordered moments by 0.3 μB on average, and gave an order to 10 of 11 that really have none. Its competing phases and elements may have used one too. Put on one zero, their energies agreed within 0.13 meV per atom in nine of ten, but about one magnetic run in fifty ended in another state."}, "notes": ["The moments are spins alone, and a site's is that within a sphere whose radius is about 0.4 of its atom's shortest bond.", "In our tests on oxides, the gap in r²SCAN with a U missed measured ones by 0.5 eV on average, and was about as often too wide as too narrow."], "caution": "Some of these results are doubtful; see the notes after them.", "values": {"magnetic_order": "antiferromagnetic", "kind_of_order_is_decided_in_this_method": true, "net_moment_μB_per_formula_unit": 0.0, "site_moments_μB": {"Mn": [2.53, -2.53]}, "list_of_orders": [{"order": "spins opposed in all of the Mn–Mn pairs at 4.78 Å, half at 5.04 Å and half at 6.74 Å", "energy_meV_per_magnetic_atom": -3.2}, {"order": "the ground state's order (spins opposed in all of the Mn–Mn pairs at 4.78 Å, half at 5.04 Å and none at 6.74 Å)", "energy_meV_per_magnetic_atom": -3.1}, {"order": "spins opposed in all of the Mn–Mn pairs at 4.78 Å, half at 5.04 Å and all at 6.74 Å", "energy_meV_per_magnetic_atom": -3.1}, {"order": "spins opposed in none of the Mn–Mn pairs at 4.78 Å, all at 5.04 Å and all at 6.74 Å", "energy_meV_per_magnetic_atom": -1.4}, {"order": "parallel spins", "energy_meV_per_magnetic_atom": 0}]}, "structure": {"cell": {"a": 8.866, "b": 4.782, "c": 13.484, "beta": 107.4}, "sites": [["Mn", "4a", 0, 0, 0], ["P", "8f", 0.126, 0.4638, 0.3907], ["O", "8f", 0.0275, 0.2004, 0.3862], ["O", "8f", 0.0865, 0.4229, 0.7725], ["O", "8f", 0.0929, 0.3147, 0.9608], ["O", "8f", 0.2, 0.1099, 0.5863]], "relaxed_in": "r²SCAN+U (U = 1.7 eV on Mn)", "starting_structure": "a calculated one from the Alexandria database"}, "ground_state": {"method": "r²SCAN+U", "program": "dft", "energy_above_hull_meV_per_atom": 128}, "notes_on_the_results": {"notes": ["By their coarse meshes of k-points, the list's energies can be several meV off.", "Spins are opposed in all of the Mn–Mn pairs at 4.78 Å and in half at 5.04 Å. The spins form alternating (110) layers, 4.2 Å apart.", "This is the lowest state found from 11 collinear starts. The list's distances and energies, per Mn, are from rougher runs with fewer k-points, on the structure relaxed from parallel spins. With the full k-points, and relaxed only where that promised a gain, this state lies 3.1 meV per Mn below parallel spins. Relaxing this order promised next to no gain, so its structure is the one to which the parallel start relaxed. The list leaves out further states, from −1.4 up."]}}